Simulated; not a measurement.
{"formula": "In2SbP", "space_group": "P-4m2", "property": "Pockels effect", "method": {"name": "r²SCAN perturbation theory for χ⁽²⁾, the Raman tensors and the Born charges, and r²SCAN+rVV10 finite displacements for the vibrations at Γ, in a clamped cell at 0 K and at low optical frequency", "program": "The DFT code, with our own scripts for combining those by Veithen, Gonze and Ghosez's formula", "known_error": "The error of these figures isn't known, since our tests against measurement counted no such run."}, "caution": "Some of these results are doubtful; see the notes after them.", "structure": {"cell": {"a": 4.38, "c": 6.221}, "sites": [["In", "2g", 0, 0.5, 0.2748], ["Sb", "1a", 0, 0, 0], ["P", "1c", 0.5, 0.5, 0.5]], "relaxed_in": "r²SCAN+rVV10", "starting_structure": "a calculated one from the Open Quantum Materials Database"}, "values": {"largest_r_pm_per_V": null, "largest_n3r_pm_per_V": null, "largest_n3r_over_the_permittivity_along_the_field_pm_per_V": null}, "ground_state": {"method": "r²SCAN+rVV10", "program": "dft", "energy_above_hull_meV_per_atom": 51, "magnetic_order": "none"}, "notes_on_the_results": {"notes": ["This run failed a check, so its figures are only in these notes, as calculated, and aren't given as values. In r²SCAN+rVV10 the gap is only 0.10 eV, under our limit of 0.3 eV, below which a response of third order may be far off. In r²SCAN+rVV10 the least direct gap is only 0.10 eV, under our limit of 0.7 eV, below which a response of third order depends strongly on the gap, and may not be converged. In r²SCAN+rVV10 the gap is only 0.10 eV, just under our limit of 0.1 eV, below which the response to a field may not be converged.", "The electrons' response keeps r²SCAN's own gap, which is about 0.1 eV on its k-mesh, though a mesh can miss the band edges. The cell is clamped, as above its acoustic resonances, so the part that a piezoelectric strain adds is left out.", "r in pm/V, with its electrons' and its ions' parts in brackets, and x, y and z along a, b and c: r₅₁ = −7.94 (−11.1, +3.15), r₁₃ = −3.58 (−10.4, +6.79), and symmetry gives the rest.", "The largest coefficient for any polarisation of the light and direction of the field is 8.15 pm/V, for light polarised at θ = 47° from z and φ = 0° from x, and a field at θ = 77° from z and φ = 0° from x. The clamped permittivity along that field is 17.3.", "Of that coefficient, taken as positive, the electrons give +12.0 pm/V and the ions −3.89. The ions' largest parts come from the vibrations at 282 cm⁻¹ (−1.98 pm/V, with its kinetic energy 83% on P and 17% on In), 186 cm⁻¹ (−1.52 pm/V, with 51% on Sb and 49% on In) and 178 cm⁻¹ (−0.50 pm/V, with 68% on Sb and 30% on In).", "The electrons' refractive index n at low frequency is 3.789 for light polarised across c and 3.666 along it. A field E changes the refractive index n by −n³rE/2.", "The product n³r reaches 423 pm/V, for about the same light and field as r.", "The ratio of n³r to the clamped permittivity along the field reaches 24.4 pm/V, for about the same light and field as r.", "Spin–orbit coupling, which this response leaves out, closes the crystal's calculated gap, and if it closes the real one these values don't hold.", "The remaining notes are on the crystal's structure and ground state.", "In r²SCAN+rVV10, a gap as narrow as this crystal's is often half the real one, or less."]}, "run_times": {"this_property": ["r²SCAN DFPT Raman tensors and χ⁽²⁾ with their ground state (4 atoms, 144 k-points, 3,240-point k-mesh for the density and further k-points of its own for the field's response): 1.9 min on 16 vCPUs (AMD EPYC).", "r²SCAN+rVV10 finite-difference Γ-point phonons with their ground state (4 atoms, 288 k-points): 22 s on 16 vCPUs (AMD EPYC).", "r²SCAN DFPT permittivity and Born charges with their ground state (4 atoms, 288 k-points, 6,292-point k-mesh for the density and further k-points of its own for the field's response): 3.2 min on 4 vCPUs (AMD EPYC).", "Together these used 49 vCPU-minutes."]}}